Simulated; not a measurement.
{"formula": "La2MgO4", "space_group": "I4/mmm", "property": "point defect", "of": {"defect": "O vacancy", "site": ["O", "4e", 0, 0, 0.1773]}, "method": {"name": "HSE06 supercell at one k-point, with the atoms held where r²SCAN left them after a search in PBEsol, and corrected for its size", "program": "VASP 6.6.1, with our DFT code for the band gap and the permittivities, and pydefect 0.10.1 for the correction", "known_error": "Seven anion vacancies' levels were 0.5 eV from measured ones on average."}, "notes": ["The remaining notes are on the crystal's structure and ground state.", "The gap in r²SCAN is typically 20 to 30% too narrow, by our tests."], "caution": "Some of these results are doubtful; see the notes after them.", "structure": {"cell": {"a": 3.892, "c": 12.539}, "sites": [["La", "4e", 0, 0, 0.363], ["Mg", "2a", 0, 0, 0], ["O", "4c", 0, 0.5, 0], ["O", "4e", 0, 0, 0.1773]], "relaxed_in": "r²SCAN", "starting_structure": "a calculated one from the Alexandria database"}, "values": {"host_band_gap_eV": 3.82, "stable_charges": null, "transition_levels": [{"charges": "+2/+1", "above_valence_band_eV": null, "below_conduction_band_eV": null}, {"charges": "+1/0", "above_valence_band_eV": null, "below_conduction_band_eV": null}]}, "ground_state": {"method": "r²SCAN", "program": "our DFT code", "energy_above_hull_meV_per_atom": 42, "magnetic_order": "none"}, "notes_on_the_results": {"notes": ["The perfect crystal gains by a distortion that a defect or a carrier set off in another calculation, so it is probably unstable at 0 K, and these numbers are for the undistorted form.", "Charges from +2 to 0 were calculated, in a supercell of 63 atoms whose images lie 10.4 Å apart. There, at one mean-value k-point, away from Γ, VASP relaxed eight defect structures with PBEsol, and then, with r²SCAN, the best at each charge that the defect held. A relaxation stops, often at its first step in the second functional, once it is predicted to gain under 4 meV more in the first or 8 meV in the second, and that gain is counted. One that runs out of steps may have up to 50 meV left. The size correction (after Kumagai and Oba) uses a static permittivity of 33 to 52 by axis. Of two sites it is on the one that is lowest at a charge of +2, by 0.45 eV in PBEsol. Its other charges were started only there, and on another site its levels may differ.", "VASP then ran HSE06 on three of the defect's structures and on the perfect cell, with the atoms held. Those are the states that were stable in r²SCAN or might become so, and the hybrid hasn't tested any other charge. The valence-band top is the perfect cell's highest level, moved by r²SCAN's step from its k-point to the true top, and the gap of 3.8 eV is HSE06's by our DFT code.", "The study in r²SCAN has these doubts. At a charge of +1 the electron settles on La, whose empty 4f levels r²SCAN puts too low, so that charge's energy and levels aren't settled. Whether a charge more negative than +1 is stable isn't known, since that turns on an energy that this method can't give. The hybrid ran only on its structures, so a level beside a charge of +1 isn't settled here either.", "As the Fermi level rises through the gap, the defect's charge seems to go from +2 to +1, then 0. (+2/+1) isn't settled, and came out 3.23 eV above the valence-band top and 0.59 eV below the conduction-band bottom. (+1/0) isn't settled: at a charge of 0, a further electron may well be held like the one before it, but this method can't show by how much. It isn't known whether the defect can turn negative.", "Counting from the valence-band top, the study from r²SCAN's energies, in the same gap, has (+2/+1) at 3.17 eV; (+1/0) not settled. Not all of that study's levels are settled.", "At a charge of +2, its nearest Mg (at first 2.22 Å away) moves about 0.05 Å outwards, and its nearest La (at first 2.33 Å away) moves about 0.1 Å outwards. At a charge of +1, with one unpaired electron and 33% of the atoms' spin on one La, its nearest Mg (at first 2.22 Å away) moves about 0.05 Å outwards, and its nearest La (at first 2.33 Å away) moves about 0.1 Å outwards.", "Much of the conduction-band bottom lies on La, whose 4f levels r²SCAN misplaces, so the defect's levels are less sure than usual.", "These further numbers aren't settled. By HSE06's own states, at +2, +1 and 0, (+1/0) lies 0.11 eV inside the conduction band.", "HSE06 often makes so wide a gap too narrow, by a few tenths of an eV or, in the widest, by over 2 eV, so levels may lie further from one edge or both than is given, and one just inside the true gap may be missed.", "The remaining notes are on the crystal's structure and ground state.", "Another structure of this formula, one from the Materials Project in space group Cmce, lies 7 meV per atom below the crystal."]}, "run_times": {"this_property": ["Our DFT code, r²SCAN single point (7 atoms, 100 k-points): 4 s on 4 vCPUs (AMD EPYC).", "Our DFT code, HSE06 single point with band energies (7 atoms, 147 k-points, bands at 3 k-points): 16 min on 16 vCPUs (AMD EPYC).", "Our DFT code, r²SCAN single point with band energies (7 atoms, 243 k-points, bands at 4 k-points): 8 s on 4 vCPUs (AMD EPYC).", "Our DFT code, r²SCAN DFPT Γ-point phonons, permittivity and Born charges with their ground state (7 atoms, 147 k-points, further k-points of its own for the field's response): 31 s on 4 vCPUs (AMD EPYC).", "pydefect, finite-size charge corrections, 9 runs: 2 to 3 s each on 4 vCPUs (AMD EPYC), summing to 22 s.", "Its runs, timed or not, include those on the perfect crystal, and the semilocal search for the defect's structures."]}}